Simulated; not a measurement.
{"formula": "Y5Al", "space_group": "Cmmm", "property": "plasma frequency and Fermi velocity", "method": {"name": "r²SCAN", "program": "The DFT code and BoltzTraP2 26.3.1", "known_error": "In our tests on 28 metals, its plasma frequencies missed the measured ones by 13% in the median and were mostly too high, most of all in the magnets Fe and FeSn, at 1.7 and 2.6 times the measured."}, "notes": ["BoltzTraP2 interpolated the bands from 700 irreducible k-points. The sums over the Fermi surface are at 300 K, without spin–orbit coupling. The plasma frequency is Drude's, unscreened. All electrons are taken to have one mean free path λ, which isn't calculated. Correlations that make electrons heavier are left out.", "These are the figures of the magnetic order that is given, and can change much with that order."], "caution": "The crystal's structure or ground state is in some doubt; see the notes after the results.", "values": {"plasma_frequency_eV": 2.24, "rms_fermi_velocity_1e5_m_per_s": 2.31, "resistivity_times_mean_free_path_1e-16_ohm_m2": 24.3, "lowest_plasma_frequency_eV": 1.62, "highest_plasma_frequency_eV": 2.55, "resistivity_times_mean_free_path_along_best_axis_1e-16_ohm_m2": 18.3, "resistivity_times_mean_free_path_along_worst_axis_1e-16_ohm_m2": 45.7}, "structure": {"cell": {"a": 4.843, "b": 15.09, "c": 4.847}, "sites": [["Y", "2a", 0, 0, 0], ["Y", "4i", 0, 0.3356, 0], ["Y", "4j", 0, 0.1552, 0.5], ["Al", "2c", 0.5, 0, 0.5]], "relaxed_in": "r²SCAN", "starting_structure": "a calculated one from the Alexandria database"}, "ground_state": {"method": "r²SCAN", "program": "dft", "energy_above_hull_meV_per_atom": 92, "magnetic_order": "antiferromagnetic"}, "notes_on_the_results": {"notes": ["The plasma frequency is 2.55 eV along a, 2.44 along c and 1.62 along b, with a root mean square of 2.24. On their own k-mesh, these sums have 1.07 states per eV and atom at the Fermi level.", "The resistivity times λ is 18.3 × 10⁻¹⁶ Ω m² along a, 21.4 along c and 45.7 along b, with a harmonic mean of 24.3.", "The remaining notes are on the crystal's structure and ground state.", "Another structure of this formula, one from Alexandria in space group P4/mmm, lies 43 meV per atom below the crystal.", "DFT often gives a metal weak moments that the real one lacks, so this one's may not be real."]}, "run_times": {"this_property": ["r²SCAN single point with band energies, 7 runs (12 atoms, 240 k-points, spin-polarised): from 11 s (bands at 48 k-points) to 80 s (bands at 320 k-points) on 16 vCPUs, summing to 6.5 min.", "BoltzTraP2, band interpolation and Boltzmann transport, 4 runs (12 atoms, 18 bands): from 3 s (48 irreducible k-points) to 6 s (700 irreducible k-points) on 4 vCPUs (AMD EPYC), summing to 17 s.", "Together these used 1.8 vCPU-hours."]}}